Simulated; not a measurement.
{"formula": "FeAlW2O8", "space_group": "P-1", "property": "relaxed structure and formation energy", "method": {"name": "r²SCAN+U (U = 2.5 eV on Fe and 3 eV on W)", "program": "dft", "known_error": "On oxides and halides with a U in our tests, it missed measured formation enthalpies by 0.03 eV per atom and volumes by 1% on average. Its competing phases and elements may have used any of our builds. Put on one zero, their energies agreed within 0.13 meV per atom in nine of ten, but about one magnetic run in fifty ended in another state."}, "notes": ["A learned potential took the relaxation's first steps, and DFT finished it. No distortion of lower symmetry was looked for, except any that an order of spins or orbitals brings, so the crystal may be unstable against one.", "The values with spin–orbit coupling rest on a further run, with no atom moved and the spins started along c. All the others leave it out.", "The hull is built from a list of measured and predicted phases of these elements, in the same method. Most of those were relaxed by a learned potential and then loosely by DFT, which in a few left the potential's cell as it was.", "The energies of the metals with a U, and of O₂, F₂ and Cl₂, each have a shift that is fitted to measured formation enthalpies.", "A label such as W1 counts that element's sites, in the structure's order.", "The formation energy is relative to Fe's fitted energy, fcc Al, W's fitted energy and O₂'s fitted energy.", "Its gap is called direct or indirect in the zone of the magnetic cell, which is twice as large as the crystal's primitive cell and folds its bands.", "The formation energy isn't corrected for spin–orbit coupling.", "The gap in r²SCAN+U may be too narrow, but a U on Mo or W can also open a gap in a crystal that is really a metal.", "The magnetic orders were compared without spin–orbit coupling, which is strong on W, and can change which is lowest.", "r²SCAN+U can choose the wrong magnetic order, or give one to a crystal that really has none.", "With a U, an order of the d orbitals can distort a crystal far more than it really does."], "caution": "Some of these results are doubtful; see the notes after them.", "values": {"formation_energy_eV_per_atom": -2.284, "energy_above_hull_meV_per_atom": 74, "band_gap_eV": 1.25, "gap_is_direct": true, "least_direct_gap_eV": 1.25, "density_g_per_cm3": 7.69, "volume_Å3_per_atom": 10.41, "magnetic_order": "antiferromagnetic", "kind_of_order_is_decided_in_this_method": true, "net_moment_μB_per_formula_unit": 0.0, "band_gap_with_spin_orbit_eV": 1.23, "dimensions_of_bonding": 3, "is_polar": false, "nearest_neighbours_Å": {"W–O": 1.83, "Al–O": 1.88, "Fe–O": 1.94}, "neighbours": {"Fe": "6 O at 1.94 to 2.13 Å [FeO₆ octahedron, angles 76 to 102°]", "Al": "6 O at 1.88 to 2.01 Å [AlO₆ octahedron, angles 83 to 101°]", "W1 and W2": "6 O at 1.83 to 2.09 Å [WO₆ octahedron, uneven bonds, angles 78 to 105°]", "O1, O4, O5 and O8": "1 Al at 1.88 to 2.01 Å, 1 W at 1.83 to 1.93 Å and 1 Fe at 1.99 to 2.13 Å", "O2 and O7": "1 Fe at 1.94 to 1.97 Å and 2 W at 1.95 to 2.09 Å", "O3 and O6": "1 Al at 1.89 to 1.92 Å and 2 W at 1.99 to 2.09 Å"}, "shortest_distances_of_other_pairs_Å": {"Fe–Al": 2.95, "W–W": 3.08, "Al–W": 3.47, "Fe–W": 3.49}, "lowest_mixture_of_other_formulas": [{"formula": "AlWO4", "space_group": "C2/m", "share_of_atoms": 0.5, "formation_energy_eV_per_atom": -2.673, "structure_is_from": "the Materials Project"}, {"formula": "FeWO4", "space_group": "P2/c", "share_of_atoms": 0.5, "formation_energy_eV_per_atom": -2.043, "structure_is_from": "the Materials Project"}], "energy_above_that_mixture_meV_per_atom": 74}, "structure": {"cell": {"a": 5.024, "b": 5.481, "c": 9.075, "alpha": 89.91, "beta": 89.42, "gamma": 88.92}, "sites": [["Fe", "2i", 0.2389, 0.3471, 0.249], ["Al", "2i", 0.2458, 0.3412, 0.7486], ["W", "2i", 0.2553, 0.8311, 0.4993], ["W", "2i", 0.2577, 0.8322, 0.0006], ["O", "2i", 0.0719, 0.6328, 0.1409], ["O", "2i", 0.088, 0.1213, 0.1088], ["O", "2i", 0.0944, 0.1162, 0.6129], ["O", "2i", 0.0965, 0.6059, 0.636], ["O", "2i", 0.3978, 0.6137, 0.8667], ["O", "2i", 0.4163, 0.1227, 0.8806], ["O", "2i", 0.4225, 0.1235, 0.3857], ["O", "2i", 0.4272, 0.6376, 0.3613]], "relaxed_in": "r²SCAN+U (U = 2.5 eV on Fe and 3 eV on W)", "before_relaxation": {"source": "a calculated one from the Materials Project", "space_group": "P2/c", "cell": {"a": 5.121, "b": 5.547, "c": 10.497, "beta": 118.9}, "sites": [["Fe", "2e", 0, 0.1441, 0.25], ["Al", "2f", 0.5, 0.8461, 0.25], ["W", "4g", 0.2469, 0.3348, 0.999], ["O", "4g", 0.2013, 0.3759, 0.6175], ["O", "4g", 0.2324, 0.1168, 0.1355], ["O", "4g", 0.2933, 0.124, 0.8587], ["O", "4g", 0.2965, 0.3821, 0.3891]]}}, "notes_on_the_results": {"notes": ["The crystal's relaxation began in space group P2/c with 24 atoms in the primitive cell, and didn't keep that symmetry.", "Through its 6 O, Fe shares edges with 2 Al, and corners with 8 W. Through its 6 O, Al shares edges with 2 Fe, and corners with 8 W. Through its 6 O, each W shares edges with 2 W, and corners with 4 Fe and 4 Al.", "Another structure of this formula, one from the Materials Project in space group P1, lies 41 meV per atom above the crystal.", "Occupations of the d shells' natural orbitals, out of 1 for each spin, with U = 2.5 eV on Fe and 3 eV on W: Fe, majority 1.00 × 3, 0.99 × 2 and minority 0.29, 0.21, 0.17, 0.10, 0.06; W2, majority 0.94, 0.38, 0.35, 0.31, 0.28 and minority 0.36, 0.35, 0.28, 0.26, 0.19; W1, majority 0.94, 0.38, 0.35, 0.31, 0.29 and minority 0.36, 0.35, 0.28, 0.25, 0.19.", "The electrons with a U may settle in several states, and this is the lowest that a search found in this cell. The orbitals with a U have less symmetry than the starting structure, and the atoms were free to follow.", "A U works against bonds between atoms of Mo or W, and favours moments in their place. In our tests the U stretched the Mo–Mo pairs of four halides 0.6 to 0.7 Å beyond their measured lengths, which r²SCAN alone missed by 0.2 to 0.3. It stretched two other crystals' by 0.2, and left several as they were. In this crystal, atoms of Mo or W have moments, and their polyhedra share edges or faces. Not all such neighbours really bond. But if these do, their moments, their couplings and the gap may be false, and a form with shorter bonds may be more stable. An oxide may also seem much more stable than it is: of 36 with such moments, the U lowered the energy above the hull in 28, and by over 100 meV per atom in 11."]}, "run_times": {"relaxation_and_ground_state": ["The learned potential PET-OMat, first guess at the structure, which DFT may not use (24 atoms): 12 s on 4 vCPUs (AMD EPYC).", "r²SCAN+U single point, 4 runs (24 atoms): from 18 s (72 k-points, light settings) to 28 s (36 k-points, spin-polarised) on 4 vCPUs, summing to 88 s.", "r²SCAN+U single point, 34 runs (spin-polarised): from 9 s (48 atoms, 48 k-points, light settings) to 93 s (48 atoms, 96 k-points) on 16 vCPUs (AMD EPYC), summing to 13 min.", "r²SCAN+U search for the lowest filling of the orbitals, 2 runs (24 atoms, 12 k-points, spin-polarised, light settings): 2.5 to 2.6 min each on 4 vCPUs (AMD EPYC).", "r²SCAN+U search for the lowest filling of the orbitals (48 atoms, 8 k-points, spin-polarised, light settings): 21 s on 16 vCPUs (AMD EPYC).", "r²SCAN+U relaxation, 10 runs: from 16 s (24 atoms, 150 k-points, 2 steps) to 2.6 min (48 atoms, 48 k-points, spin-polarised, 10 steps) on 16 vCPUs (AMD EPYC), summing to 11 min.", "r²SCAN+U single point with band energies, 4 runs (48 atoms, spin-polarised): from 24 s (16 k-points, bands at 14 k-points) to 1.7 min (96 k-points, bands at 75 k-points) on 16 vCPUs (AMD EPYC), summing to 4.5 min.", "r²SCAN+U+SOC single point with band energies (48 atoms, 16 k-points, bands at 14 k-points): 94 s on 16 vCPUs (AMD EPYC).", "Together these used 8.4 vCPU-hours."]}}